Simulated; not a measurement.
{"formula": "Y2HfAg", "space_group": "P4/mmm", "property": "relaxed structure and formation energy", "method": {"name": "r²SCAN", "program": "dft", "known_error": "On alloys and other crystals with few anions or none in our tests, it missed measured formation enthalpies by 0.05 eV per atom and volumes by 1.5% on average. Its competing phases and elements may have used any of our builds. Put on one zero, their energies agreed within 0.13 meV per atom in nine of ten, but about one magnetic run in fifty ended in another state."}, "notes": ["A learned potential took the relaxation's first steps, and DFT finished it. No distortion of lower symmetry was looked for, except any that an order of spins or orbitals brings, so the crystal may be unstable against one.", "The values with spin–orbit coupling rest on a further run, with no atom moved. All the others leave it out.", "The hull is built from a list of measured and predicted phases of these elements, in the same method. Most of those were relaxed by a learned potential and then loosely by DFT, which in a few left the potential's cell as it was.", "In our tests the cohesive energies of 22 transition metals missed by 0.4 eV per atom on average, and a compound carries its elements' errors in proportion.", "The states at the Fermi level are averaged over about 0.1 eV.", "The formation energy is relative to hcp Y (ferromagnetic in r²SCAN, unlike the real metal; the moments lower that metal by about 40 meV per Y atom), hcp Hf and fcc Ag.", "Our list of phases has no other structure of this formula, so none was compared."], "values": {"formation_energy_eV_per_atom": -0.046, "energy_above_hull_meV_per_atom": 120, "cohesive_energy_eV_per_atom": 4.41, "band_gap_eV": 0.0, "states_at_fermi_level_per_eV_per_atom": 0.91, "unenhanced_sommerfeld_coefficient_mJ_per_K2_per_mol_of_atoms": 2.15, "density_g_per_cm3": 7.64, "volume_Å3_per_atom": 25.24, "magnetic_order": "none", "formation_energy_with_spin_orbit_eV_per_atom": -0.049, "band_gap_with_spin_orbit_eV": 0.0, "states_at_fermi_level_with_spin_orbit_per_eV_per_atom": 0.91, "dimensions_of_bonding": 3, "is_polar": false, "nearest_neighbours_Å": {"Y–Ag": 3.15, "Y–Hf": 3.33}, "neighbours": {"Y": "4 Ag at 3.15 Å, 4 Hf at 3.33 Å and 4 Y at 3.42 Å [cuboctahedron]", "Hf": "8 Y at 3.33 Å and 4 Hf at 3.42 Å [cuboctahedron]", "Ag": "8 Y at 3.15 Å and 4 Ag at 3.42 Å [cuboctahedron]"}, "lowest_mixture_of_other_formulas": [{"formula": "Y2Ag", "space_group": "Pnma", "share_of_atoms": 0.75, "formation_energy_eV_per_atom": -0.221, "structure_is_by_analogy": true}, {"formula": "Hf", "share_of_atoms": 0.25}], "energy_above_that_mixture_meV_per_atom": 120}, "structure": {"cell": {"a": 3.421, "c": 8.623}, "sites": [["Y", "2g", 0, 0, 0.2654], ["Hf", "1c", 0.5, 0.5, 0], ["Ag", "1d", 0.5, 0.5, 0.5]], "relaxed_in": "r²SCAN", "before_relaxation": {"source": "a calculated one from the Alexandria database", "space_group": "P4/mmm", "cell": {"a": 3.428, "c": 8.642}, "sites": [["Y", "2g", 0, 0, 0.263], ["Hf", "1c", 0.5, 0.5, 0], ["Ag", "1d", 0.5, 0.5, 0.5]]}}, "notes_on_the_results": {"notes": ["No lower state came from starting with parallel or opposed spins."]}, "run_times": {"relaxation_and_ground_state": ["The learned potential PET-MAD, first guess at the structure, which DFT may not use (4 atoms): 18 s on 4 vCPUs (AMD EPYC).", "r²SCAN single point, 12 runs: from 4 s (4 atoms, 300 k-points, light settings) to 48 s (8 atoms, 162 k-points, spin-polarised, light settings) on 4 vCPUs, summing to 3.7 min.", "r²SCAN relaxation (4 atoms, 384 k-points, 4 steps): 28 s on 4 vCPUs (Intel Xeon).", "r²SCAN relaxation (4 atoms, 2,250 k-points, 5 steps): 11 s on 16 vCPUs (AMD EPYC).", "r²SCAN single point with band energies (4 atoms, 432 k-points, bands at 205 k-points): 36 s on 4 vCPUs (Intel Xeon).", "r²SCAN single point with density of states (4 atoms, 1,600 k-points): 15 s on 4 vCPUs (AMD EPYC).", "r²SCAN+SOC single point with density of states (4 atoms, 1,600 k-points): 22 s on 16 vCPUs (Intel Xeon).", "Together these used 30 vCPU-minutes."]}}